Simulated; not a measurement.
{"formula": "LiTl2ScCl6", "space_group": "Fm-3m", "property": "spin–orbit splittings at the band edges", "method": {"name": "r²SCAN with spin–orbit coupling", "program": "dft", "known_error": "In our tests on 11 semiconductors with no atom heavier than tellurium, r²SCAN's split-off energies were typically 5% under the measured ones (in Carrier and Wei, arXiv:cond-mat/0403409), while its gaps are usually too narrow, and its spin splittings have had only one test against measurement (Sakano et al., arXiv:1205.3005)."}, "notes": ["The bands, and so the gap, were made self-consistent with spin–orbit coupling, with no atom moved.", "The crystal has an inversion, which with time reversal keeps every level twofold, so no band's spins are split.", "The remaining notes are on the crystal's structure and ground state.", "The gap of a halide in r²SCAN+rVV10 is typically 25 to 35% too narrow, by our tests."], "values": {"r²SCAN_gap_without_the_coupling_eV": 4.2, "r²SCAN_gap_with_the_coupling_eV": 4.15, "valence_top_at": "Γ", "conduction_bottom_at": "L", "valence_spin_splitting_meV": 0, "valence_spin_splitting_coefficient_α_eV_Å": 0, "conduction_split_off_energy_eV": 0.03, "conduction_spin_splitting_meV": 0, "conduction_spin_splitting_coefficient_α_eV_Å": 0}, "structure": {"cell": {"a": 9.924}, "sites": [["Li", "4a", 0, 0, 0], ["Tl", "8c", 0.25, 0.25, 0.25], ["Sc", "4b", 0.5, 0.5, 0.5], ["Cl", "24e", 0.2514, 0, 0]], "relaxed_in": "r²SCAN+rVV10", "starting_structure": "a calculated one from the Materials Project"}, "ground_state": {"method": "r²SCAN+rVV10", "program": "dft", "energy_above_hull_meV_per_atom": 0, "magnetic_order": "none"}, "notes_on_the_results": {"notes": ["Without the coupling, the conduction edge at Γ is a threefold level. With it, the edge there is twofold, counting spins, and a fourfold level lies 30 meV higher, which is the split-off energy.", "Without the coupling, the valence edge isn't a threefold level that lies clear of the other bands, so it gets no split-off energy."]}, "run_times": {"this_property": ["r²SCAN single point, 2 runs (10 atoms): 6 s (4×4×4 k-mesh) and 8 s (6×6×6 k-mesh) on 4 vCPUs (AMD EPYC).", "r²SCAN single point with band energies, 2 runs (10 atoms, 4×4×4 k-mesh): 6 s (bands at 5 k-points) and 7 s (bands at 20 k-points) on 4 vCPUs (AMD EPYC).", "r²SCAN+SOC single point with band energies (10 atoms, 4×4×4 k-mesh, with a search for the band edges over many further k-points): 6 s on 16 vCPUs (AMD EPYC).", "Together these used 3.4 vCPU-minutes."]}}